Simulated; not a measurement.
{"formula": "WMo", "space_group": "Fd-3m", "property": "pair of antisites", "of": {"defect": "Mo and W on each other's sites", "charge": 0}, "method": {"name": "r²SCAN supercell, relaxed in a fixed cell", "program": "dft", "known_error": "It wasn't checked against measurement; in seven tests a larger cell changed it by up to 0.34 eV, and may change it by more where the two atoms aren't neighbours or leave their sites."}, "notes": ["Two nearby atoms of unlike elements, from among Mo and W, were exchanged in a supercell of 64 atoms that repeats every 10.9 Å, and all atoms were relaxed in the fixed cell.", "The values leave out spin–orbit coupling."], "values": {"energy_to_exchange_two_nearby_atoms_eV": 0.0}, "structure": {"origin_choice": 2, "cell": {"a": 6.32}, "sites": [["W", "8a", 0.125, 0.125, 0.125], ["Mo", "8b", 0.375, 0.375, 0.375]], "relaxed_in": "r²SCAN", "starting_structure": "an ordered model of a disordered alloy, made by putting other elements into a structure from the Materials Project or the Crystallography Open Database and relaxing it with the learned potential PET-OMat"}, "ground_state": {"method": "r²SCAN", "program": "dft", "energy_above_hull_meV_per_atom": 7, "magnetic_order": "none"}, "notes_on_the_results": {"notes": ["The pair is Mo–W (2.74 Å), whose exchange takes 0.00 eV.", "The mean distance to the atoms that were nearest to each site goes from 2.74 to 2.74 Å with W on Mo's site (3 W and 5 Mo) and from 2.74 to 2.74 Å with Mo on W's site (5 W and 3 Mo).", "A learned potential (PET-OMat) gave DFT its first guess, and found no other low minimum by pushing the atoms around this pair, leaving aside any in which it goes back.", "The remaining notes are on the crystal's structure and ground state.", "The crystal lies 7 meV per atom above another structure of this formula, one from OQMD in space group Pm-3m."]}, "run_times": {"this_property": ["The learned potential PET-OMat, relaxations of a supercell with an antisite pair (64 atoms, 1 defect position): 18 s on 16 vCPUs (AMD EPYC).", "r²SCAN relaxation in a fixed cell, 2 runs (64 atoms, 3×3×3 k-mesh): 40 s (3 steps) and 47 s (4 steps) on 16 vCPUs (AMD EPYC).", "r²SCAN single point, 3 runs (64 atoms): from 78 s (3×3×3 k-mesh, spin-polarised) to 2.6 min (6×6×6 k-mesh) on 16 vCPUs (AMD EPYC), summing to 5.2 min.", "r²SCAN single point, 2 runs (4 atoms): 4 s (432 k-points) and 6 s (3,456 k-points) on 4 vCPUs (AMD EPYC).", "Together these used 1.9 vCPU-hours.", "Its runs, timed or not, include those on the perfect crystal."]}}